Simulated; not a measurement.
{"formula": "ErCrB4", "space_group": "Pbam", "property": "magnetic moments under pressure", "method": {"name": "r²SCAN, from cells of slightly less and more volume with the shape and atoms relaxed, at 0 K", "program": "our DFT code", "known_error": "In our tests of r²SCAN on three strongly magnetic metals, the net moment's fall with pressure was within 12% of the measured one in two of them, but three times too small in YFe₂, and in 29 crystals whose d ln m/d ln V was 1 or more, another meta-GGA found no magnetic order in half, and typically differed by a factor of two in the rest; none of those tests used our PAW files with 4f in the core."}, "notes": ["The remaining notes are on the crystal's structure and ground state.", "Er is calculated as trivalent, with its 4f electrons held in the core, so their moment and levels are left out. Its PAW file is pslibrary's, regenerated with an added f projector that was set by agreement with VASP.", "r²SCAN can give a metal moments that are too large, or that the real one lacks, and can choose the wrong order."], "structure": {"cell": {"a": 5.907, "b": 11.42, "c": 3.426}, "sites": [["Er", "4g", 0.1244, 0.1511, 0], ["Cr", "4g", 0.1267, 0.4171, 0], ["B", "4h", 0.0249, 0.6917, 0.5], ["B", "4h", 0.1136, 0.5469, 0.5], ["B", "4h", 0.1367, 0.9679, 0.5], ["B", "4h", 0.2166, 0.8151, 0.5]], "relaxed_in": "r²SCAN", "starting_structure": "a calculated one from the Materials Project"}, "values": {"log_moment_slope_with_log_volume": 2.19, "hydrostatic_bulk_modulus_GPa": 209}, "ground_state": {"method": "r²SCAN", "program": "our DFT code", "energy_above_hull_meV_per_atom": 0, "magnetic_order_without_4f_moments": "antiferromagnetic"}, "notes_on_the_results": {"notes": ["With 2% less and more volume (steps of 0.02 in ln V), and the shape and atoms relaxed, in the same magnetic order, the pressure changes by +4.35 and −4.00 GPa, which is a bulk modulus of 209 GPa. Each 1% of volume changes a by 0.30%, b by 0.30% and c by 0.40%.", "The integral of the spin density's size, which is 0.35 μB per atom, changes by −4.37% when squeezed and by +4.39% when stretched, so d ln m/d ln V is 2.19."]}, "run_times": {"this_property": ["Our DFT code, r²SCAN relaxation in a fixed cell, 6 runs (24 atoms, 360 k-points, spin-polarised): from 59 s (2 steps) to 1.7 min (4 steps) on 16 vCPUs (AMD EPYC), summing to 7.6 min."]}}